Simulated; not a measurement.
{"formula": "GdYCu2O2Te2", "space_group": "P4mm", "property": "band gap", "method": {"name": "HSE06, without phonons or spin–orbit coupling, but for the values that name the coupling", "program": "dft", "known_error": "In our tests on 80 compounds of Cu or Ag, HSE06 missed the measured gap by 0.35 eV on average, and was usually too narrow."}, "notes": ["Whether the gap is direct is judged in the zone of the magnetic cell, which is twice as large as the crystal's primitive cell and folds its bands.", "That is with the moments along c, and is only an estimate, since a magnet's band edges may be other states in the two methods.", "The remaining notes are on the crystal's structure and ground state.", "r²SCAN can choose the wrong magnetic order, or give one to a crystal that really has none."], "values": {"band_gap_eV": 2.14, "gap_type": "direct", "least_direct_gap_eV": 2.14, "band_gap_with_spin_orbit_eV": 1.92}, "structure": {"cell": {"a": 4.002, "c": 9.385}, "sites": [["Gd", "1a", 0, 0, 0], ["Y", "1b", 0.5, 0.5, 0.2319], ["Cu", "2c", 0.5, 0, 0.6176], ["O", "2c", 0.5, 0, 0.1196], ["Te", "1a", 0, 0, 0.4328], ["Te", "1b", 0.5, 0.5, 0.802]], "relaxed_in": "r²SCAN", "starting_structure": "a calculated one from the Open Quantum Materials Database"}, "ground_state": {"method": "r²SCAN", "program": "dft", "energy_above_hull_meV_per_atom": 39, "band_gap_eV": 1.59, "band_gap_with_spin_orbit_eV": 1.37, "magnetic_order": "antiferromagnetic"}, "notes_on_the_results": {"notes": ["The gap with spin–orbit coupling is HSE06's, less the 0.22 eV that the coupling takes from the gap in r²SCAN on this structure."]}, "run_times": {"this_property": ["HSE06 single point with band energies (16 atoms, 32 k-points, bands at 2 k-points, spin-polarised): 1.9 min on 16 vCPUs (Intel Xeon)."]}}